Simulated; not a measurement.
{"property": "cleavage", "host": "Os", "host_structure": "hcp", "plane": "(1 0 -1 1)", "series": ["The cleavage of hcp Os", "The cleavage of hcp crystals on (1 0 -1 1)"], "definition": "The work of separation is the energy to part the crystal at a cut, per unit area, and so is the sum of the two new faces' energies. The rigid one moves the two sides apart with no atom relaxed, and the traction is its slope with the opening. The cut is the one with the lowest relaxed work that was found in the plane's own cell, and the lowest work also counts any wider cell that was searched. Griffith's toughness is the stress intensity at which a sharp mode-I crack on this plane releases the lowest work, by anisotropic elasticity in plane strain. It is given as a range over the directions of the crack's front. It leaves out lattice trapping and plastic flow, so a ductile metal's real toughness is far higher. The z axis is the plane's normal, so a slab's upper face is (1 0 -1 1).", "method": "r²SCAN in VASP 6.6.1 (a patched build), on 16 atoms that are 16.6 Å thick, in a cell of 2.74 × 5.11 Å at 74°, with about 12.5 Å of vacuum once they're apart. The learned potential PET-MAD ranked 3 cuts of the plane's own cell, and searched the lowest for other forms, in 66 relaxations from shakes and bursts of heat. It searched 2 doubled cells and the 2×2 one likewise, for reconstructions and stepped cuts, in 398 more. r²SCAN then relaxed the starts that are listed, and every value and structure here is DFT's. No atom was added or removed, and a reconstruction of a longer period would be missed. Proposed forms in which a layer peels off, or a whole dense plane of a clean face slides onto other sites, were left out, since in a metastable crystal they begin another phase. The slab's middle, with 4 of its atoms, was held as in the crystal. The rest was relaxed on 108 k-points, and the energy is on 243 k-points, with Methfessel–Paxton smearing of 0.16 eV and, where its faces differ, a dipole correction. A relaxation had that only if the slab has a gap and its two vacuum levels differ by over 1 eV. The closed cell has the same points in the plane, and its cut was opened by lengthening its third vector, with fewer points along that as it opens, which can move the curve's tail by up to 3% of the work. All values are from plane waves to 600 eV and the PAW dataset Os_sv_GW. Stresses were corrected for the basis's Pulay stress. Moments, parallel on each face, were tried on any d elements among the atoms that lose bonds. A magnetic state is given if it's over 4 meV lower, so where moments are just setting in, a traction can be too high by a few per cent of the peak. PBEsol, RPBE and r²SCAN+rVV10 repeated the key energies, and the traction at r²SCAN's peak, as single points on its structures, strained to their own lattices, but for r²SCAN+rVV10, which is on r²SCAN's. The other functionals had the starting moments of r²SCAN's magnetic states, and tried no others. Bader's charges are from critic2. Neighbours are listed out to 3.26 Å, or to 1.22 times the nearest one's distance if that is more, and gaps are those on the k-mesh. There is no spin–orbit coupling, zero-point motion or temperature.", "known_errors": "The main method missed its check against published measurements, most of them taken from abstracts or at second hand: Griffith's toughness was off by 64% (1.3 MPa√m) at the median of 12 measured planes of metallic crystals, and too low in 9, as plastic flow adds to the real one, and the order was right in 60% of the pairs whose measurements differ by over 30%. The plane of lowest toughness was one that is seen to cleave most readily in 36 of 47 crystals. In a sample of planes, a finer k-mesh or a thicker slab moved the work by under 1%, but by 3% where a face reconstructs deeply. Single points in a second code, our DFT code, on the same structures gave most works within 2%, and all within about 4%. With dispersion a slab still attracts its images: twice the vacuum raised such functionals' works by up to 0.013 J/m², which is 3% of a layered crystal's. A harder search of the wider cells was then added wherever a wider form competes, except in metallic elements, but such a plane may have a still lower one. The traction is that of the cut of the lowest rigid work, and on the learned potential another cut's peak is over 10% lower in 4% of planes.", "rigid_work_of_separation_J_per_m2": {"r2SCAN": 7.83, "PBEsol": 8.12, "RPBE": 6.8, "r2SCAN+rVV10": 8.72}, "relaxed_work_of_separation_J_per_m2": {"r2SCAN": 7.48, "PBEsol": 7.79, "RPBE": 6.49, "r2SCAN+rVV10": 8.35}, "agreement_on_the_lowest_work": "The methods span 1.86 J/m², or 25% of their mean size.", "peak_traction_GPa": {"r2SCAN": 58.4, "PBEsol": 59.9, "RPBE": 52.2, "r2SCAN+rVV10": 60.8}, "agreement_on_the_traction": "The methods span 8.6 GPa, or 15% of their mean size.", "opening_at_the_peak_r2SCAN_ang": 0.53, "Griffith_toughness_r2SCAN_MPa_sqrt_m": [2.33, 2.35], "stiffness_along_the_normal_r2SCAN_GPa": 795, "cut": {"bonds_broken_in_the_cell": "3 Os–Os of 2.68 Å, 4 Os–Os of 2.74 Å", "outermost_atoms": "1 Os on both faces", "gap_between_its_atomic_planes_ang": 1.73, "bonds_broken_per_nm2": 51.9, "rigid_work_per_broken_bond_r2SCAN_eV": 0.94}, "perfect_crystal_r2SCAN": {"space_group": "P6_3/mmc (194)", "conventional_cell_to_which_the_indices_refer": {"a_ang": 2.738, "c_ang": 4.316, "gamma": 120.0}, "atoms": [{"element": "Os", "neighbours_ang": "6 Os at 2.675, 6 Os at 2.738", "bader_charge_e": 0.0}]}, "rigid_opening_r2SCAN": {"columns": ["opening_ang", "energy_J_per_m2", "traction_GPa"], "rows": ["0 | 0.0 | 0.08", "0.15 | 0.276 | 33.6", "0.3 | 0.928 | 51.1", "0.45 | 1.754 | 57.7", "0.53 | 2.219 | 58.4", "0.6 | 2.626 | 57.9", "0.8 | 3.736 | 52.3", "1.05 | 4.91 | 41.2", "1.4 | 6.078 | 26.2", "1.9 | 7.009 | 12.6", "2.6 | 7.556 | 4.32", "3.6 | 7.775 | 0.93", "apart | 7.833 | –"]}, "starts_on_the_coarser_mesh_r2SCAN": [{"start": "the rigid cut", "work_J_per_m2": 7.48, "ended": "as the one given"}, {"start": "the rigid cut", "cut": {"bonds_broken_in_the_cell": "5 Os–Os of 2.68 Å, 4 Os–Os of 2.74 Å", "outermost_atoms": "1 Os on both faces", "gap_between_its_atomic_planes_ang": 0.35}, "work_J_per_m2": 8.9}, {"start": "a shake of the best", "work_J_per_m2": 7.48}], "relaxed_slab_r2SCAN": {"work_function_eV": 5.3, "outermost_atoms_of_either_face": [{"element": "Os", "depth_ang": 0.0, "moved_outwards_ang": -0.11, "moved_sideways_ang": 0.01, "neighbours_ang": "1 Os at 2.545, 2 Os at 2.626, 2 Os at 2.648, 1 Os at 2.715, 2 Os at 2.738", "bader_charge_e": -0.06}, {"element": "Os", "depth_ang": 0.28, "moved_outwards_ang": -0.04, "moved_sideways_ang": 0.03, "neighbours_ang": "2 Os at 2.626, 4 Os at 2.664, 1 Os at 2.715, 2 Os at 2.738", "bader_charge_e": -0.06}, {"element": "Os", "depth_ang": 1.95, "moved_outwards_ang": 0.02, "moved_sideways_ang": 0.0, "neighbours_ang": "2 Os at 2.648, 2 Os at 2.660, 3 Os at 2.674, 1 Os at 2.690, 2 Os at 2.738, 2 Os at 2.760", "bader_charge_e": 0.05}, {"element": "Os", "depth_ang": 2.28, "moved_outwards_ang": 0.03, "moved_sideways_ang": 0.0, "neighbours_ang": "1 Os at 2.545, 5 Os at 2.672, 2 Os at 2.691, 2 Os at 2.738, 2 Os at 2.767", "bader_charge_e": 0.09}], "structure": {"cell_ang": [[2.738, 0.0, 0.0], [1.369, 4.925, 0.0], [0.0, 0.0, 27.4]], "atoms_ang": ["Os 0.000 -2.089 6.361", "Os 0.000 0.611 6.638", "Os 1.369 -0.937 8.313", "Os 1.369 1.714 8.646", "Os 2.738 0.217 10.413", "Os 2.738 2.865 10.757", "Os 4.107 1.349 12.485", "Os 4.107 4.002 12.831", "Os 5.476 2.491 14.563", "Os 5.476 5.144 14.910", "Os 6.845 3.628 16.637", "Os 6.845 6.276 16.982", "Os 8.214 4.779 18.749", "Os 8.214 7.430 19.082", "Os 9.583 5.882 20.756", "Os 9.583 8.583 21.034"]}}, "run_times": ["r²SCAN relaxation of the crystal, in VASP (2 atoms): 495 s on 16 vCPUs (AMD EPYC).", "a search of cuts and their faces on the learned potential PET-MAD (16 atoms): 136 s on 16 vCPUs (Intel Xeon).", "r²SCAN relaxation of a slab, in VASP, 2 runs (16 atoms): 1,357 to 1,724 s each on 16 vCPUs (AMD EPYC).", "r²SCAN trial of moments, in VASP (16 atoms): 2,317 s on 16 vCPUs (AMD EPYC).", "r²SCAN relaxation of a slab, from a shake, in VASP (16 atoms): 2,790 s on 16 vCPUs (AMD EPYC).", "r²SCAN single point of a slab, in VASP, 4 runs (16 atoms): 650 to 2,725 s each on 16 vCPUs (AMD EPYC, Intel Xeon).", "r²SCAN single point of the closed cell, in VASP (16 atoms): 1,146 s on 16 vCPUs (Intel Xeon).", "r²SCAN single point of a partly opened cut, in VASP, 11 runs (16 atoms): 998 to 2,308 s each on 16 vCPUs (AMD EPYC, Intel Xeon).", "PBEsol relaxation of the crystal, in VASP (2 atoms): 101 s on 16 vCPUs (AMD EPYC).", "PBEsol single point of the closed cell, in VASP (16 atoms): 737 s on 16 vCPUs (AMD EPYC).", "PBEsol single point of a slab, in VASP, 2 runs (16 atoms): 583 to 603 s each on 16 vCPUs (AMD EPYC).", "PBEsol single point of a partly opened cut, in VASP (16 atoms): 1,031 s on 16 vCPUs (AMD EPYC).", "RPBE relaxation of the crystal, in VASP (2 atoms): 75 s on 16 vCPUs (AMD EPYC).", "RPBE single point of the closed cell, in VASP (16 atoms): 715 s on 16 vCPUs (AMD EPYC).", "RPBE single point of a slab, in VASP, 2 runs (16 atoms): 524 to 548 s each on 16 vCPUs (AMD EPYC).", "RPBE single point of a partly opened cut, in VASP (16 atoms): 1,144 s on 16 vCPUs (AMD EPYC).", "r²SCAN+rVV10 single point of the closed cell, in VASP (16 atoms): 1,279 s on 16 vCPUs (AMD EPYC).", "r²SCAN+rVV10 single point of a slab, in VASP, 2 runs (16 atoms): 786 to 1,118 s each on 16 vCPUs (AMD EPYC).", "r²SCAN+rVV10 single point of a partly opened cut, in VASP (16 atoms): 1,716 s on 16 vCPUs (AMD EPYC).", "a search of faces in a wider cell on the learned potential PET-MAD, 3 runs (32 to 64 atoms): 285 to 995 s each on 16 vCPUs (AMD EPYC).", "r²SCAN phonons and stiffness of the unstrained crystal, in VASP (36 atoms): 4,980 s on 32 vCPUs (Intel Xeon)."]}